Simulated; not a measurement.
{"formula": "Cs2TeI4Br2", "space_group": "I4/mmm", "property": "phonon spectrum", "method": {"name": "harmonic phonons by finite displacements in r²SCAN+rVV10", "program": "Our DFT code for the forces and phonopy 4.13 for the interpolation, with our own scripts for the force constants and sums", "known_error": "In our tests of r²SCAN, 11 of 136 crystals with a measured structure had an imaginary mode, and in 7 crystals whose lowest mode was at 20i to 73i cm⁻¹, VASP's lay within 9 cm⁻¹ of it."}, "notes": ["The force constants are from frozen waves at 4 distinct wavevectors, on a superlattice that is at least 16 Å across.", "The LO–TO splitting is from Born charges and ε∞ found by perturbation theory in our DFT code with r²SCAN.", "The optical frequencies at Γ are without the shift of the longitudinal modes.", "The zone's boundary is listed only where a wave doubles the cell.", "The dispersion's lines are in the reciprocal axes of the conventional cell, and run from Γ up to the wave that doubles the primitive cell. A point with * is interpolated, which is least sure for the lowest branches, and can make a real mode imaginary. At ζ = 0 the longitudinal modes have their shift for that direction.", "A negative frequency is an imaginary one.", "Wavevectors q are in the reciprocal axes of the conventional cell.", "The values leave out spin–orbit coupling.", "The remaining notes are on the crystal's structure and ground state.", "The gap of a halide in r²SCAN+rVV10 is typically 25 to 35% too narrow, by our tests.", "With spin–orbit coupling a gap in r²SCAN+rVV10 is usually too narrow, so it needn't be nearer the real one than the gap without."], "caution": "Some of these results are doubtful; see the notes after them.", "values": {"has_imaginary_modes": true, "most_imaginary_frequency_cm-1": -11, "most_imaginary_at": "Γ", "highest_frequency_cm-1": 208, "optical_frequencies_at_gamma_cm-1": [-11, -11, 28, 37, 37, 44, 44, 44, 50, 54, 58, 58, 74, 74, 74, 75, 75, 76, 109, 120, 158, 164, 164, 182], "highest_longitudinal_frequency_at_gamma_cm-1": 208, "frequencies_at_zone_boundary_cm-1": {"q = (1/2, 0, 1/2)": [18, 22, 22, 25, 34, 35, 40, 45, 46, 48, 49, 52, 52, 54, 63, 68, 69, 70, 70, 72, 78, 114, 119, 146, 158, 159, 194], "q = (1/2, 1/2, 0)": [21, 24, 28, 31, 32, 38, 40, 43, 44, 51, 53, 54, 56, 58, 62, 64, 68, 70, 71, 74, 74, 115, 118, 157, 157, 158, 177], "q = (0, 0, 1)": [29, 32, 32, 37, 37, 40, 40, 41, 41, 44, 49, 51, 56, 56, 62, 67, 67, 71, 72, 72, 73, 110, 123, 160, 161, 161, 175]}, "dispersion_cm-1": {"(ζ, 0, 0)": {"ζ = 0": [-11, -11, 0, 0, 0, 28, 37, 43, 44, 45, 45, 50, 54, 58, 60, 74, 74, 74, 75, 75, 76, 109, 120, 158, 164, 182, 184], "ζ = 1/2*": [21, 22, 24, 27, 33, 38, 40, 41, 45, 46, 50, 53, 53, 54, 64, 67, 70, 71, 72, 72, 77, 114, 119, 146, 154, 178, 180], "ζ = 1": [29, 32, 32, 37, 37, 40, 40, 41, 41, 44, 49, 51, 56, 56, 62, 67, 67, 71, 72, 72, 73, 110, 123, 160, 161, 161, 175]}, "(ζ, ζ, 0)": {"ζ = 0": [-11, -11, 0, 0, 0, 28, 37, 43, 44, 45, 45, 50, 54, 58, 60, 74, 74, 74, 75, 75, 76, 109, 120, 158, 164, 182, 184], "ζ = 1/4*": [11, 16, 18, 19, 30, 33, 39, 42, 43, 45, 45, 51, 55, 59, 59, 71, 71, 72, 73, 74, 75, 113, 120, 156, 160, 173, 180], "ζ = 1/2": [21, 24, 28, 31, 32, 38, 40, 43, 44, 51, 53, 54, 56, 58, 62, 64, 68, 70, 71, 74, 74, 115, 118, 157, 157, 158, 177]}, "(0, 0, ζ)": {"ζ = 0": [-11, -11, 0, 0, 0, 28, 37, 37, 44, 45, 45, 50, 58, 58, 62, 74, 74, 74, 75, 75, 76, 109, 120, 158, 164, 164, 208], "ζ = 1/2*": [17, 17, 23, 23, 28, 30, 39, 39, 44, 44, 46, 51, 57, 57, 60, 71, 71, 72, 74, 74, 75, 109, 120, 158, 162, 162, 194], "ζ = 1": [29, 32, 32, 37, 37, 40, 40, 41, 41, 44, 49, 51, 56, 56, 62, 67, 67, 71, 72, 72, 73, 110, 123, 160, 161, 161, 175]}}, "density_of_states": {"bin_width_cm-1": 20, "percent_of_modes": [4, 21, 28, 25, 0, 7, 0, 8, 4, 3, 0], "percent_imaginary": 0.2}, "mean_frequency_cm-1": null, "zero_point_energy_meV_per_atom": null, "vibrational_entropy_J_per_K_mol_atoms": null, "isochoric_heat_capacity_J_per_K_mol_atoms": null}, "structure": {"cell": {"a": 8.169, "c": 11.219}, "sites": [["Cs", "4d", 0, 0.5, 0.25], ["Te", "2a", 0, 0, 0], ["I", "8h", 0.2547, 0.2547, 0], ["Br", "4e", 0, 0, 0.2426]], "relaxed_in": "r²SCAN+rVV10", "starting_structure": "a calculated one from the Open Quantum Materials Database"}, "ground_state": {"method": "r²SCAN+rVV10", "program": "our DFT code", "energy_above_hull_meV_per_atom": 8, "magnetic_order": "none"}, "notes_on_the_results": {"notes": ["There are imaginary modes at 1 of the 4 wavevectors that were calculated. The lowest calculated mode is 11i cm⁻¹ at Γ. It has 48% of its kinetic energy on I, 29% on Br and 23% on Cs. Br moves furthest. So the crystal would probably distort at 0 K, unless zero-point motion prevents it. Heat can make such a structure stable, which harmonic phonons can't show.", "The sums over the modes don't count as values, since they need every mode to be real. With every imaginary mode, which is 0.2% of all, taken as a real one of the same size, the sums over the zone give a mean frequency of 71 cm⁻¹, a zero-point energy of 13.3 meV per atom, and at 298 K an entropy of 56.6 and a heat capacity of 24.6 J/(K·mol of atoms). The lowest gap in the spectrum runs from 78 to 109 cm⁻¹.", "The remaining notes are on the crystal's structure and ground state.", "The crystal's relaxation began in space group I4/m with 9 atoms in the primitive cell, and ended within 0.03 Å of the higher symmetry of space group I4/mmm."]}, "run_times": {"this_property": ["Our DFT code, r²SCAN+rVV10 single point (9 atoms, 4×4×4 k-mesh): 8 s on 4 vCPUs (AMD EPYC).", "Our DFT code, r²SCAN+rVV10 single point, 25 runs: from 6 s (9 atoms, 4×4×4 k-mesh) to 37 s (18 atoms, 32 k-points) on 16 vCPUs, summing to 8.7 min.", "Our DFT code, r²SCAN DFPT permittivity and Born charges with their ground state (9 atoms, 4×4×4 k-mesh, further k-points of its own for the field's response): 27 s on 16 vCPUs (AMD EPYC).", "phonopy, phonon spectrum and thermal properties from given force constants (9 atoms): 2 s on 4 vCPUs (AMD EPYC).", "phonopy, phonon density of states from given force constants (9 atoms): 2 s on 4 vCPUs (AMD EPYC).", "phonopy, phonon dispersion from given force constants (9 atoms): 1 s on 4 vCPUs (AMD EPYC).", "Together these used 2.4 vCPU-hours."]}}